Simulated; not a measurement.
{"formula": "LiCrGe2O6", "space_group": "P2_1/c", "property": "relaxed structure and ground state", "method": {"name": "revPBE", "program": "dft", "in_general": "The crystal is relaxed with density functional theory in a plane-wave PAW code, using revPBE, a GGA functional, with spin. DFT starts from a learned potential's guess (PET-MAD or PET-OMat) where that lies near the starting structure, and from the starting structure too where the guess goes far. A few collinear magnetic orders are tried wherever a moment survives, and the relaxation keeps the starting symmetry unless such an order lowers it. All this is at 0 K, for perfectly ordered crystals, without zero-point energy, spin–orbit coupling, a Hubbard U or long-range dispersion forces."}, "caution": "Some of these results are doubtful; see the notes after them.", "structure": {"cell": {"a": 9.735, "b": 8.898, "c": 5.472, "beta": 102.83}, "sites": [["Li", "4e", 0.247, 0.0083, 0.4688], ["Cr", "4e", 0.249, 0.6571, 0.4643], ["Ge", "4e", 0.0514, 0.1583, 0.8231], ["Ge", "4e", 0.4538, 0.1566, 0.2206], ["O", "4e", 0.1105, 0.1906, 0.1534], ["O", "4e", 0.1333, 0.5057, 0.2494], ["O", "4e", 0.1389, 0.6669, 0.7455], ["O", "4e", 0.3569, 0.6671, 0.1888], ["O", "4e", 0.3833, 0.2077, 0.4863], ["O", "4e", 0.3856, 0.5251, 0.6694]], "relaxed_in": "revPBE", "starting_structure": "a measured one from the Crystallography Open Database", "before_relaxation": {"space_group": "P2_1/c", "cell": {"a": 9.52, "b": 8.719, "c": 5.341, "beta": 103.15}, "sites": [["Li", "4e", 0.2429, 0.0141, 0.4639], ["Cr", "4e", 0.2487, 0.6599, 0.4614], ["Ge", "4e", 0.0542, 0.1584, 0.8246], ["Ge", "4e", 0.4532, 0.1556, 0.2266], ["O", "4e", 0.1129, 0.1891, 0.1577], ["O", "4e", 0.1308, 0.5072, 0.2447], ["O", "4e", 0.1359, 0.6679, 0.7409], ["O", "4e", 0.3573, 0.6675, 0.1841], ["O", "4e", 0.3824, 0.2094, 0.4903], ["O", "4e", 0.3858, 0.5259, 0.6688]]}}, "values": {"volume_Å3_per_atom": 11.55, "density_g_per_cm3": 4.31, "formation_energy_eV_per_atom": -1.662, "band_gap_eV": 1.57, "least_direct_gap_eV": 1.62, "magnetic_order": "ferromagnetic", "net_spin_moment_μB_per_formula_unit": 3.0, "largest_atomic_spin_moment_μB": 2.36}, "measured": ["Measured at 295 K: a = 9.520 Å, b = 8.719 Å, c = 5.341 Å and β = 103.15° (Redhammer et al., Acta Crystallographica C, 2008; COD 2016855). The relaxed volume is 7.1% larger. In the measured cell, the relaxed fractional coordinates put every atom within 0.07 Å of its measured place."], "notes_on_the_results": {"notes": ["Relaxed LiCrGe₂O₆: space group P2_1/c, 40 atoms in the primitive cell, 11.55 Å³ per atom, 4.31 g/cm³", "Neighbours: Li has 6 O at 2.09 to 2.52 Å. Cr has 6 O at 1.93 to 2.12 Å [CrO₆ octahedron, angles 79 to 99°]. Ge1 and Ge2 have 4 O at 1.75 to 1.81 Å [GeO₄ tetrahedron, angles 99 to 119°]. O1 has 2 Ge at 1.79 and 1.80 Å (125° apart) and 1 Li at 2.52 Å. O2 has 1 Ge at 1.75 Å, 1 Cr at 1.97 Å and 1 Li at 2.09 Å. O3 and O4 have 1 Ge at 1.80 to 1.81 Å, 2 Cr at 2.02 to 2.12 Å and 1 Li at 2.11 Å. O5 has 2 Ge at 1.78 and 1.80 Å (127° apart) and 1 Li at 2.21 Å. O6 has 1 Ge at 1.75 Å, 1 Cr at 1.93 Å (Ge–O–Cr 147°) and 1 Li at 2.36 Å. The shortest Li–Ge distance is 2.97 Å, Li–Cr 3.08 Å, Ge–Ge 3.19 Å, Cr–Cr 3.20 Å and Cr–Ge 3.27 Å.", "Formation energy: −1.662 eV per atom, from bcc Li (space group Im-3m), antiferromagnetic bcc Cr (space group Im-3m), Ge (space group Fd-3m) and O₂ molecules.", "Magnetism: undecided, since the lowest states are too close to rank with confidence. One has opposed spins and no net moment, and the results here are for another, which is ferromagnetic, with a net moment of 3.00 μB per formula unit (μ₀M = 0.303 T). The moments within atomic spheres, whose radii are about 0.4 of each atom's shortest bond and so grow with it, are Cr 2.36 μB.", "No state is clearly lower than this one, of those found from 15 collinear starts. On the structure relaxed from parallel spins, rougher runs with fewer k-points give the states these energies in meV per Cr, by the share of Cr–Cr pairs that are opposed: none at 3.20 Å, none at 5.57 Å and all at 5.68 Å, −0.4; parallel, 0; none at 3.20 Å, all at 5.57 Å and all at 5.68 Å, +0.1; half at 3.20 Å, none at 5.57 Å and all at 5.68 Å, +0.3; all at 3.20 Å, all at 5.57 Å and all at 5.68 Å, +0.9. With the full k-points, and relaxed only where that promised a gain, the best other state lies 0.4 meV per Cr lower. That is within these runs' error, and here parallel spins are shown. The gap depends on the order: in revPBE and on the same k-points, the other state, with opposed spins and no net moment, has a gap that is 0.12 eV wider. In the rougher runs, an opposed order at +1.2 meV per Cr has a gap in revPBE that is 0.36 eV wider than parallel spins'. The list leaves out further states, from +0.5 up.", "Band gap (revPBE): 1.57 eV, indirect, from a point near k = (0.5, 0.42, 0) to a point near k = (0.38, 0, −0.38). Both edges belong to the majority spin. The least direct gap within one spin is 1.62 eV, at a point near k = (0.38, 0, −0.38). Here k is in the reciprocal axes of the conventional cell."]}, "run_times": {"this_calculation": ["revPBE single point, 8 runs (40 atoms): from 19 s (16 k-points, light settings) to 51 s (24 k-points, spin-polarised) on 4 vCPUs (Intel Xeon), summing to 4.5 min.", "revPBE single point, 15 runs (spin-polarised): from 7 s (40 atoms, 16 k-points, light settings) to 74 s (80 atoms, 48 k-points) on 16 vCPUs, summing to 6.3 min.", "revPBE relaxation, 2 runs (40 atoms, spin-polarised): 39 s (24 k-points, 7 steps) and 2.1 min (96 k-points, 5 steps) on 16 vCPUs.", "revPBE single point with band energies, 3 runs (40 atoms, 96 k-points, spin-polarised): from 29 s (bands at 10 k-points) to 53 s (bands at 60 k-points) on 16 vCPUs (AMD EPYC), summing to 2.1 min.", "Together these used 3.3 vCPU-hours."]}}